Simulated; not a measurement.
{"series": "A molecule parts over two of the surface's atoms (the etchant: HCl; the proton's relay: H₂O; the atoms to which its halves are drawn: a cation and NH₂)", "what_changes": "the surface and its site", "about": "These values are gathered from the members' own records, and the series may have further members that aren't given here. A pair of members is compared in the methods that have both. The methods disagree on it if two put it in opposite orders, each by more than any stated margin, and it's otherwise too close to tell if one is within that margin. Signs are counted likewise. A percentage is null where the mean size is within the margin. Agreement between methods doesn't show that they're right.", "quantities": [{"quantity": "the reaction energy, in eV", "methods_and_checks": ["Plane-wave PAW DFT on slabs in VASP 6.6.1, with no zero-point terms. A learned potential proposed the structures, r²SCAN+rVV10 converged them, and any other method is a single point on those. This sort of step hasn't been checked against measurements. Where 17 saddles from the same search were set against experiments, mostly for small molecules on silicon and metals, r²SCAN+rVV10's energy from the gas was off by 0.38 eV on average (70% of their mean size), and too low in 16. These checks, and any counts of repeated searches, are from calculations in our DFT code, another code. The quickest 26 of 28 steps that were searched afresh in both codes had the same sort of outcome, though in one a search found only a part of the path. Their r²SCAN+rVV10 barriers and other energies differed by a mean 0.018 eV (under 2%), and by at most 0.05 eV but for two reaction energies (0.13 and 0.28 eV), whose searches probably found different products. The other 2 weren't compared. RPBE has no dispersion term, so can put a state that dispersion binds, as it does a large adsorbed molecule, far too high. The methods' agreement is therefore also counted without it."], "members": [{"member": "AlN(10-10), with one NH₂ on each top Al and one H on each top N; Al and NH₂", "note": "Its own record lists a doubt. It's to the lowest product found. The path's own is -0.92 eV in r²SCAN+rVV10.", "r²SCAN+rVV10": -1.03, "HSE06-D3(BJ)": -1.09, "rev-vdW-DF2": -0.98, "RPBE": -0.97}, {"member": "GaN(10-10), with one NH₂ on each top Ga and one H on each top N; Ga and NH₂", "note": "Its own record lists a doubt.", "r²SCAN+rVV10": -1.14, "HSE06-D3(BJ)": -1.2, "rev-vdW-DF2": -1.09, "RPBE": -1.06}], "agreement": {"margin": 0.03, "all methods but RPBE": {"on_each_member's_sign": {"agree": 2, "disagree": 0}, "on_each_pair's_order": {"agree": 1, "disagree": 0}}, "all methods": {"on_each_member's_sign": {"agree": 2, "disagree": 0}, "on_each_pair's_order": {"agree": 1, "disagree": 0}}, "HSE06-D3(BJ) against r²SCAN+rVV10": {"on_each_member's_sign": {"agree": 2, "disagree": 0}, "on_each_pair's_order": {"agree": 1, "disagree": 0}, "mean_difference": -0.06, "mean_absolute_difference_as_percent_of_the_mean_size": 5.5, "mean_absolute_difference_in_changes_between_members_as_percent_of_their_mean_size": 0.0}, "rev-vdW-DF2 against r²SCAN+rVV10": {"on_each_member's_sign": {"agree": 2, "disagree": 0}, "on_each_pair's_order": {"agree": 1, "disagree": 0}, "mean_difference": 0.05, "mean_absolute_difference_as_percent_of_the_mean_size": 4.6, "mean_absolute_difference_in_changes_between_members_as_percent_of_their_mean_size": 0.0}, "RPBE against r²SCAN+rVV10": {"on_each_member's_sign": {"agree": 2, "disagree": 0}, "on_each_pair's_order": {"agree": 1, "disagree": 0}, "mean_difference": 0.07, "mean_absolute_difference_as_percent_of_the_mean_size": 6.5, "mean_absolute_difference_in_changes_between_members_as_percent_of_their_mean_size": 18.2}}}]}